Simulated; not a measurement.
{"formula": "Pu3PbH", "space_group": "Pm-3m", "property": "magnetic ground state among collinear orders", "method": {"name": "r²SCAN", "program": "dft", "known_error": "On compounds of Ce, Yb and the actinides in our tests, it told rightly whether a magnet has a net moment or is an antiferromagnet in 29 of 41, and gave moments to 30 of 43 that have no magnetic order."}, "notes": ["The moments are spins alone, and a site's is that within a sphere whose radius is about 0.4 of its atom's shortest bond.", "The values with spin–orbit coupling rest on a further run, with no atom moved and the spins started along c. All the others leave it out. A small change in an actinide's spin doesn't show that the coupling matters little.", "The polarisation is averaged over about 0.1 eV.", "A partly filled 5f shell has several states in r²SCAN, and a calculation can end in one that is up to 0.1 eV per atom above the lowest, with another gap and another ranking of the magnetic orders. In our tests, r²SCAN's volumes for metals with moments on plutonium ran from 6% too small to 10% too large.", "The moments on plutonium are the spins alone, without the orbital moment, which opposes the spin and is usually as large or larger. The real moments on plutonium, and their order, may be quite different, and in many such metals they vanish. With five 5f electrons plutonium's real moment is about 1 μB at most, and with six it is zero, so a larger spin here doesn't mean a larger real moment.", "The fillings of the 5f orbitals in these states weren't compared, so some of the difference between them may not be a coupling of the spins.", "r²SCAN can give a metal moments that are too large, or that the real one lacks, and can choose the wrong order."], "caution": "Some of these results are doubtful; see the notes after them.", "structure": {"cell": {"a": 4.879}, "sites": [["Pu", "3c", 0, 0.5, 0.5], ["Pb", "1a", 0, 0, 0], ["H", "1b", 0.5, 0.5, 0.5]], "relaxed_in": "r²SCAN", "starting_structure": "a calculated one from the Alexandria database"}, "values": {"magnetic_order": "ferromagnetic", "kind_of_order_is_decided_in_this_method": true, "net_moment_μB_per_formula_unit": 18.84, "magnetisation_T": 1.89, "site_moments_μB": {"Pu": 4.84, "Pb": -0.25, "H": 0.14}, "spin_polarisation_at_fermi_level_percent": 95, "with_spin_orbit": {"sizes_of_spin_moments_μB": {"Pu": 4.65, "Pb": 0.22}, "net_spin_moment_μB_per_formula_unit": 18.38}, "without_it_on_the_same_k_points": {"sizes_of_spin_moments_μB": {"Pu": 4.84, "Pb": 0.25}, "net_spin_moment_μB_per_formula_unit": 18.82}, "list_of_orders": [{"order": "parallel spins", "energy_meV_per_magnetic_atom": 0}, {"order": "spins opposed in 1/4 of the Pu–Pu pairs at 3.45 Å and half of the bridged Pu–Pu pairs at 4.88 Å", "energy_meV_per_magnetic_atom": 107}, {"order": "spins opposed in 1/3 of the Pu–Pu pairs at 3.45 Å and 1/3 of the bridged Pu–Pu pairs at 4.88 Å", "energy_meV_per_magnetic_atom": 155}]}, "ground_state": {"method": "r²SCAN", "program": "dft", "energy_above_hull_meV_per_atom": 0}, "notes_on_the_results": {"notes": ["By their coarse meshes of k-points, the list's energies can be several meV off.", "This is the lowest state found from six collinear starts. The list's distances and energies, per Pu, are from rougher runs with fewer k-points, on the structure relaxed from parallel spins. With the two compared states relaxed and with the full k-points, the best other state of short period (spins opposed in 1/3 of the Pu–Pu pairs at 3.45 Å and 1/3 of bridged Pu–Pu at 4.88 Å) lies 136 meV per Pu higher. An order that turns over less often, as with two layers up and two down, or unevenly, as with one spin in four, lies closer to parallel spins, at +94 meV per Pu with the full k-points, but isn't counted as the best other state. The list leaves out further states, from +318 up.", "It isn't a half-metal: the majority spin has a gap of 0.15 eV, but the Fermi level lies 0.06 eV above it. DFT can miss strong correlation in the 5f bands of plutonium, so the real states at the Fermi level may be quite different.", "Spin–orbit coupling takes the ground state's density of states at the Fermi level from 2.42 to 1.05 per eV per atom. So large a change may come from a sharp peak, and is then unreliable."]}}